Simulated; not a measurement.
{"formula": "MgTa2Ru5B2", "space_group": "P4/mbm", "property": "optical response and colour of a metal", "method": {"name": "r²SCAN", "program": "dft", "known_error": "In our tests on 21 metals, its reflectance near 633 nm missed the measured one by 4 percentage points in the median, but by 19 to 28 in copper, TiN and AuAl₂, and in an earlier test by 38 in VN."}, "notes": ["The spectrum is that of independent particles, without local fields or spin–orbit coupling. The free electrons' damping isn't calculated, but taken as 0.1 eV. The transitions between bands are smeared by 0.1 eV, and their lifetimes, which would smooth peaks and dips, are left out.", "A reflectance is a flat surface's at normal incidence, and the colour is that of its mirror reflection in daylight. They and ε are means over polarisations. The film is free-standing and has that mean ε, and the sunlight is AM1.5G. The sphere is far smaller than the wavelength, and a value for a range is a mean over photon energy.", "The lowest plasmon is taken as the first energy at which ε₁ rises through zero with an ε₂ under 2, or under 5 if that zero is sharp."], "structure": {"cell": {"a": 9.237, "c": 3.033}, "sites": [["Mg", "2a", 0, 0, 0], ["Ta", "4g", 0.1775, 0.6775, 0], ["Ru", "2c", 0, 0.5, 0.5], ["Ru", "8j", 0.0717, 0.2178, 0.5], ["B", "4g", 0.3747, 0.8747, 0]], "relaxed_in": "r²SCAN", "starting_structure": "a calculated one from the Alexandria database"}, "values": {"unscreened_plasma_energy_of_free_electrons_eV": 3.58, "least_unscreened_plasma_energy_over_polarisations_eV": 2.6, "polarisation_of_plasmon_and_onset": "along c", "lowest_plasmon_eV": null, "interband_onset_eV": null, "reflectance_percent": {"450 nm": 54, "550 nm": 54, "633 nm": 50, "650 nm": 50}, "permittivity_at_633_nm": {"ε1": 18, "ε2": 22}, "interband_ε2": {"0.5 eV": 42, "0.75 eV": 27, "1 eV": 25, "1.25 eV": 21, "1.5 eV": 17, "2 eV": 23, "3 eV": 23, "5 eV": 12}, "colour_CIELAB": {"L*": 78, "a*": -2, "b*": 0, "C*": 2}, "sunlight_absorbed_by_an_opaque_piece_percent": 47, "daylight_through_a_10_nm_film_percent": 16, "width_of_hyperbolic_range_eV": 0.0, "absorption_of_a_small_sphere_in_water_um2_per_um3": {"400 to 700 nm": 8.1, "700 to 1350 nm": 4.4}, "mean_interband_ε2_from_800_to_2500_nm": 25}, "ground_state": {"method": "r²SCAN", "program": "dft", "energy_above_hull_meV_per_atom": 23, "magnetic_order": "none"}, "notes_on_the_results": {"notes": ["The free electrons' plasma energy is 3.58 eV (2.6 across c and 5.0 along c). The plasmon is given for light polarised along c, where the crystal conducts best. That polarisation's ε₁ first rises through zero at 0.90 eV, but with an ε₂ of 13 that is too damped to count as a plasmon. That polarisation has no plasmon up to 24 eV.", "Up to 8 eV, the mean ε₂ of the transitions between bands has a local peak of 28 at 2.3 eV. For light polarised along c, the ε₂ of the transitions between bands is already over 1 at 0.3 eV, the lowest energy that is looked at, so no onset is given.", "Between 0.5 and 5 eV, a small sphere of it in water absorbs with its most prominent peak at 0.88 eV, where its cross-section for each volume is 4.1 μm² per μm³ and ε is −2.1 + 13i for the polarisation that absorbs most. By 5 eV that cross-section has risen further, to 43. The sphere's plasmon needs ε₁ near −3.5 and a small ε₂.", "From 3.12 eV to 3.79 eV, ε₁ is negative for one polarisation and positive for another, and that is the widest of several such stretches. But to count as hyperbolic it has to be larger in size than ε₂ in both, and no such range is 0.05 eV wide. Within that stretch it comes nearest at 3.24 eV, where ε is 3.6 + 22i across c and −3.9 + 23i along c."]}, "run_times": {"this_property": ["r²SCAN single point with independent-particle optics (20 atoms, 224 k-points, 112-point k-mesh for the optics, 278 bands, k·p interpolation between the k-points): 7.0 min on 4 vCPUs (Intel Xeon)."]}}